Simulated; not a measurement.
{"formula": "SrCdP2O7", "space_group": "P2_1/c", "property": "band gap", "method": {"name": "HSE06, without phonons or spin–orbit coupling, but for the values that name the coupling", "program": "dft", "known_error": "In our tests on crystals other than halides to which it gave 4 to 6 eV, HSE06 missed 14 measured band gaps by 0.4 eV on average, nearly always too narrow, and 28 edges of absorption by as much, either way."}, "values": {"band_gap_eV": 5.68, "gap_type": "direct", "valence_top_at": "Γ", "conduction_bottom_at": "Γ", "least_direct_gap_eV": 5.68, "band_gap_with_spin_orbit_eV": 5.68}, "structure": {"cell": {"a": 5.447, "b": 8.568, "c": 14.009, "beta": 112.87}, "sites": [["Sr", "4e", 0.0115, 0.1723, 0.2293], ["Cd", "4e", 0.2824, 0.6419, 0.5953], ["P", "4e", 0.3236, 0.2149, 0.0251], ["P", "4e", 0.4317, 0.0314, 0.6727], ["O", "4e", 0.1307, 0.208, 0.9126], ["O", "4e", 0.219, 0.1172, 0.0932], ["O", "4e", 0.2281, 0.0564, 0.7205], ["O", "4e", 0.3028, 0.6111, 0.7652], ["O", "4e", 0.3162, 0.1065, 0.5582], ["O", "4e", 0.3899, 0.672, 0.4567], ["O", "4e", 0.4848, 0.6382, 0.1572]], "relaxed_in": "r²SCAN", "starting_structure": "a calculated one from the Materials Project"}, "ground_state": {"method": "r²SCAN", "program": "dft", "energy_above_hull_meV_per_atom": 0, "band_gap_eV": 4.51, "magnetic_order": "none"}, "notes_on_the_results": {"notes": ["Spin–orbit coupling doesn't change the gap in r²SCAN on this structure, and so is taken not to change HSE06's."]}, "run_times": {"this_property": ["HSE06 single point with band energies (44 atoms, 18 k-points, bands at 6 k-points): 38 s on 32 vCPUs (AMD EPYC).", "r²SCAN+SOC single point with band energies (44 atoms, 20 k-points, with a search for the band edges over many further k-points): 39 s on 16 vCPUs (AMD EPYC).", "Together these used 31 vCPU-minutes.", "Of these, the runs added for a study of the band edges with spin–orbit coupling (methods run: r²SCAN+SOC) used 10 vCPU-minutes.", "A calculation may also rest on runs that weren't added for it."]}}